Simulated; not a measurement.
{"formula": "Zr6TiSb2", "space_group": "P-62m", "property": "plasma frequency and Fermi velocity", "method": {"name": "r²SCAN", "program": "The DFT code and BoltzTraP2 26.3.1", "known_error": "In our tests on 28 metals, its plasma frequencies missed the measured ones by 13% in the median and were mostly too high, most of all in the magnets Fe and FeSn, at 1.7 and 2.6 times the measured."}, "notes": ["BoltzTraP2 interpolated the bands from 1464 irreducible k-points. The sums over the Fermi surface are at 300 K, without spin–orbit coupling. The plasma frequency is Drude's, unscreened. All electrons are taken to have one mean free path λ, which isn't calculated. Correlations that make electrons heavier are left out."], "structure": {"cell": {"a": 7.726, "c": 3.898}, "sites": [["Zr", "3f", 0.4035, 0, 0], ["Zr", "3g", 0.7557, 0, 0.5], ["Ti", "1a", 0, 0, 0], ["Sb", "2d", "1/3", "2/3", 0.5]], "relaxed_in": "r²SCAN", "starting_structure": "a calculated one from the Open Quantum Materials Database"}, "values": {"plasma_frequency_eV": 1.36, "rms_fermi_velocity_1e5_m_per_s": 1.94, "resistivity_times_mean_free_path_1e-16_ohm_m2": 59.6, "lowest_plasma_frequency_eV": 1.26, "highest_plasma_frequency_eV": 1.53, "resistivity_times_mean_free_path_along_best_axis_1e-16_ohm_m2": 46.5, "resistivity_times_mean_free_path_along_worst_axis_1e-16_ohm_m2": 69.4}, "ground_state": {"method": "r²SCAN", "program": "dft", "energy_above_hull_meV_per_atom": 26, "magnetic_order": "none"}, "notes_on_the_results": {"notes": ["The plasma frequency is 1.26 eV in the ab plane and 1.53 along c, with a root mean square of 1.36. On their own k-mesh, these sums have 0.42 states per eV and atom at the Fermi level.", "The resistivity times λ is 69.4 × 10⁻¹⁶ Ω m² in the ab plane and 46.5 along c, with a harmonic mean of 59.6."]}, "run_times": {"this_property": ["r²SCAN single point with band energies (9 atoms, 250 k-points, bands at 49 k-points): 21 s on 4 vCPUs (AMD EPYC).", "r²SCAN single point with band energies, 8 runs (9 atoms, 250 k-points): from 11 s (bands at 108 k-points) to 50 s (bands at 1,464 k-points) on 16 vCPUs (AMD EPYC), summing to 2.9 min.", "BoltzTraP2, band interpolation and Boltzmann transport, 5 runs (9 atoms, 5 bands): from 3 s (49 irreducible k-points) to 19 s (1,464 irreducible k-points) on 4 vCPUs (AMD EPYC), summing to 33 s.", "Together these used 51 vCPU-minutes."]}}